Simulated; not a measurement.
{"material": "amorphous Ge₃₈Te₄₄S₁₈", "family": "chalcogenide glasses", "design": {"Ge": 38, "As": 0, "Sb": 0, "Si": 0, "Ga": 0, "chalcogens": {"Te": 71, "S": 29}}, "nominal_atomic_percent": {"Ge": 38, "Te": 44.02, "S": 17.98}, "method": "A learned potential (a NEP fitted to r²SCAN-D3) cooled 16 melts of about 400 atoms from 1400 K at 0.5 K/ps in LAMMPS. The melts were cooled under 0.1 GPa, which was then released. The densities and neighbours are the potential's, at 300 K, over the 16 that stayed amorphous. The mean coordination counts an atom's neighbours, which lie within 1.18 times the sum of the covalent radii. The neighbours are counted in the same way. The rest are means over small cells, which the potential quenched faster. r²SCAN-D3 in the DFT code relaxed the atoms without spin, in a cell whose volume the potential had set, and HSE06 was run on the result. A gap lies between a cell's highest filled and lowest empty levels at Γ. The gap without tail states leaves about four orbitals per hundred atoms out of each band. The formation energy is from the elements' crystals, with no correction. The quench is many orders of magnitude faster than any real melt's, and the glass has no hydrogen or pores, so a deposited film may be denser or lighter. This composition may crystallise or unmix when it is really melted. In tests r²SCAN-D3 lowered the potential's resting cells by 20 to 75 meV/atom, so the potential's structures are approximate.", "check_against_measurements": {"summary": "This method's density was compared with 44 bulk chalcogenide glasses. It was 5% low on average and 12% low at worst, and a change between any two was off by 4.4% (root mean square). Between like glasses of one series it did no better than keeping the volume of an atom constant. The error follows the composition, for a reason that is unchecked. Ge–As–Se glasses with at most 25% Ge and at least 60% Se were 6 to 10% too light and GeS₂ 12%, while selenides with 33 to 40% Ge were within 2%, glasses with Ga within about 3%, and tellurides 0 to 5% too light. The number density is the same quantity over the known mean mass, so it has the same errors. No deposited film was compared, and nor was any gap, formation energy or coordination number.", "properties": {"density": {"bar": "met", "least_change_taken_as_resolved": "13%"}, "number density": {"bar": "met", "least_change_taken_as_resolved": "13%"}}}, "density_g_per_cm3": {"mean": 4.748, "standard_error": 0.009}, "atoms_per_nm3": {"mean": 31.935, "standard_error": 0.059}, "mean_coordination": {"mean": 2.825, "standard_error": 0.007}, "formation_energy_ev_per_atom": {"mean": -0.034, "standard_error": 0.003}, "r2scan_gap_ev": {"mean": 0.523, "standard_error": 0.05}, "r2scan_gap_without_tail_states_ev": {"mean": 1.069, "standard_error": 0.036}, "hse06_gap_ev": {"mean": 0.798, "standard_error": 0.067}, "hse06_gap_without_tail_states_ev": {"mean": 1.422, "standard_error": 0.038}, "each_glass_density_g_per_cm3": [4.734, 4.757, 4.709, 4.77, 4.739, 4.737, 4.731, 4.738, 4.779, 4.808, 4.747, 4.664, 4.743, 4.744, 4.807, 4.753], "neighbours": {"Ge": {"Ge": {"number": 0.445, "distance_angstrom": 2.561}, "S": {"number": 0.978, "distance_angstrom": 2.291}, "Te": {"number": 2.339, "distance_angstrom": 2.701}}, "S": {"Ge": {"number": 2.066, "distance_angstrom": 2.291}, "Te": {"number": 0.001, "distance_angstrom": 2.385}}, "Te": {"Ge": {"number": 2.02, "distance_angstrom": 2.701}, "S": {"number": 0.0, "distance_angstrom": 2.385}, "Te": {"number": 0.306, "distance_angstrom": 2.892}}}, "small_cells": {"asked": 6, "relaxed": 6, "with_hse06": 6, "whose_relaxation_ended_early": 0, "with_crystalline_order": 0}, "run_times": ["a learned potential's quench at 0.5 K/ps in LAMMPS, 4 melts to a run, 4 runs (400 atoms): 4,621 to 7,489 s each on 4 vCPUs (AMD EPYC, Intel Xeon).", "a learned potential's quench of 6 small cells in LAMMPS (79 atoms): 205 s on 4 vCPUs (AMD EPYC).", "r²SCAN-D3 relaxation, 6 runs (79 to 82 atoms): 71 to 579 s each on 16 vCPUs (AMD EPYC, Intel Xeon).", "r²SCAN-D3 single point, 6 runs (79 to 82 atoms): 11 to 15 s each on 16 vCPUs (AMD EPYC, Intel Xeon).", "HSE06 single point, 6 runs (79 to 82 atoms): 32 to 46 s each on 16 vCPUs (AMD EPYC)."]}